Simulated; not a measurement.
{"title": "Diffusion of Be through W, by vacancies", "series": ["Be in elemental metals, on the host's site", "Guests in W, on the host's site"], "method": "Plane-wave PAW DFT in our DFT code, in a neutral periodic cell of the ideal crystal, of fixed size, at 0 K, with no zero-point energy or spin–orbit coupling. The learned potential PET-OMat-S 1.0 proposed starting structures, and gives none of the values. r²SCAN relaxed them with quicker settings: a 2×2×2 k-mesh, a smearing of 0.2 eV, coarser grids, larger cores for a host's late metals, and plane waves that fade out around 390 eV. r²SCAN's energies are single points at those structures, on a 5×5×5 mesh (interpolated from a coarser one) with that cutoff at 390 eV and a search for lower electronic and magnetic states, and are extrapolated from a smearing of 0.1 eV to none. PBEsol, RPBE and optB86b-vdW gave single points on the coarse mesh, with spin only where r²SCAN has moments and with those structures stretched to each one's own lattice, and take r²SCAN's correction for the mesh.", "search": "The potential found 5 forms and tried 17 paths between them. r²SCAN then made 4 relaxations, screened the saddles that could matter by single points, and made 3 climbing-image elastic bands, from bent starts. No saddle's vibrations were calculated. The search allows one vacancy, within 5.0 Å of the guest, and at most one host atom on a wrong site, so it leaves out clusters of vacancies. This is diffusion through the perfect lattice, while in a real film grain boundaries are often much faster.", "definitions": "The migration barrier is the highest saddle of the lowest path found on which the guest can travel without end, over the defect's lowest form. The pair has to travel as a whole, so the vacancy must also get round the guest, or leave it and come back. A binding energy is positive where the two attract. The activation energies are the highest saddle over the lone guest on its site, with and without the cost of making the vacancy, and hold at low temperature while few guests are paired. But where a vacancy costs less than the binding energy, most guests on these sites are paired in equilibrium, so the one with equilibrium vacancies counts from the pair, and equals the migration barrier. Clusters aren't allowed for. A guest that prefers another sort of site has to pay that difference too. A removed host atom joins the host. A relaxation volume is by how much the defect would swell a free crystal, and directions are on the conventional cell's three axes.", "known_errors": "Against measurements, the main method's activation energies were 7% off on average (0.23 eV, and at worst 32% too low, for Pt in Pt) for self-diffusion in 9 metals, and 6% off on average (0.22 eV, and at worst 17% too high, for Al in Zr) for 14 solutes in Ni, W, Ti and Zr. Differences between guests in one host were off by 0.28 eV, which is 74% of their mean size, and 10 of the 11 over 0.3 eV had the right sign. That misses our mark for the differences. The barrier wasn't checked apart from the other terms. In tests, a final mesh 1.6 times as dense moved 9 barriers by 0.01 eV on average (0.4% of their size, and 0.03 eV at most), and 21 vacancies' formation energies by 0.03 eV on average (1.4% of their size, and 0.13 eV at most). Cells of twice the size moved 14 barriers by 0.09 eV on average (3.0% of their size, and 0.39 eV at most), and 12 vacancies' formation energies by 0.07 eV on average (2.3% of their size, and 0.29 eV at most). VASP in our DFT code's place moved 7 barriers by 0.01 eV on average (0.3% of their size, and 0.02 eV at most), and 4 vacancies' formation energies by 0.01 eV on average (0.3% of their size, and 0.02 eV at most). The search can miss a lower path or form. Of 53 routes that a test searched again, twice as hard and with other potentials, 4 ended with a saddle or a resting form over 0.1 eV lower, and 2 with one that much higher, by up to 23% of the barrier. Binding energies are less sure in proportion. The denser mesh moved 7 of them by 0.03 eV on average (9% of their size, and 0.06 eV at most), and the larger cells moved 10 by 0.04 eV (10%, and 0.14 eV at most).", "host": {"name": "W", "structure": "body-centred cubic", "space_group": "Im-3m (229)", "r²SCAN lattice constants, Å": [3.169, 3.169, 3.169], "r²SCAN bulk modulus, GPa": 319, "supercell": "108 sites, at least 13.44 Å from their images"}, "values": {"migration barrier, eV": {"r²SCAN": 1.89, "PBEsol": 1.74, "RPBE": 1.67, "optB86b-vdW": 1.7}, "vacancy's formation energy, eV": {"r²SCAN": 3.61, "PBEsol": 3.41, "RPBE": 3.24, "optB86b-vdW": 3.27}, "activation energy with equilibrium vacancies, eV": {"r²SCAN": 5.41, "PBEsol": 5.14, "RPBE": 4.87, "optB86b-vdW": 4.97}, "binding energy of the lowest pair, eV": {"r²SCAN": 0.09, "PBEsol": 0.01, "RPBE": 0.04, "optB86b-vdW": 0.0}, "activation energy at a fixed concentration of vacancies, eV": {"r²SCAN": 1.8, "PBEsol": 1.73, "RPBE": 1.63, "optB86b-vdW": 1.7}, "r²SCAN binding energy of a pair 4.48 Å apart, partly with the quicker settings, eV": -0.04, "the path's highest hop that moves the guest": {"in which": "the guest moves 2.69 Å", "its top over the lowest pair, eV": {"r²SCAN": 0.34, "PBEsol": 0.3, "RPBE": 0.27, "optB86b-vdW": 0.24}}, "directions": "That barrier is for travel in all three dimensions.", "agreement": "r²SCAN, PBEsol, RPBE and optB86b-vdW put the migration barrier from 1.67 to 1.89 eV, a spread of 12% of r²SCAN's value."}, "rates": {"about": "Each is log₁₀ of a rate in s⁻¹, as ν exp(−E/kT) with that functional's energy. ν is 2.6 THz, the frequency in a sine-shaped well of the limiting hop's r²SCAN height, length and mass. That leaves out the entropy and the number of equivalent hops, which can add two or more decades, and an error of 0.1 eV is 0.75 decades at 400 °C.", "one pair's passages over the highest saddle": {"100 °C": {"r²SCAN": -13.1, "PBEsol": -11.0, "RPBE": -10.1, "optB86b-vdW": -10.6}, "400 °C": {"r²SCAN": -1.7, "PBEsol": -0.6, "RPBE": -0.1, "optB86b-vdW": -0.3}, "800 °C": {"r²SCAN": 3.5, "PBEsol": 4.3, "RPBE": 4.6, "optB86b-vdW": 4.4}}, "one guest atom's, with equilibrium vacancies": {"100 °C": {"r²SCAN": -60.7, "PBEsol": -57.0, "RPBE": -53.3, "optB86b-vdW": -54.8}, "400 °C": {"r²SCAN": -28.1, "PBEsol": -26.1, "RPBE": -24.0, "optB86b-vdW": -24.8}, "800 °C": {"r²SCAN": -13.0, "PBEsol": -11.7, "RPBE": -10.4, "optB86b-vdW": -10.9}}}, "the lowest form, in r²SCAN": {"form": "The guest is on a site of W, 0.03 Å from its centre. Empty site: W (2.7 Å from the guest).", "guest's nearest atoms' distances, Å": {"W": [2.72, 2.72, 2.73, 2.73, 2.73, 2.73, 2.77, 3.08, 3.09, 3.1, 3.14, 3.14, 3.15]}, "guest's Bader charge, e": 1.0, "guest's Bader volume, Å³": 5.6, "guest's moment, μB": 0.0, "relaxation volume, Å³": -9.2, "atoms around the guest (x y z from it, Å)": "W -1.55 1.58 1.58; W 1.58 -1.56 1.58; W 1.58 1.58 -1.56; W -1.57 -1.57 1.59; W -1.57 1.59 -1.57; W 1.59 -1.57 -1.57; W 1.60 1.60 1.60; W -3.08 -0.01 -0.01; W 0.00 -3.09 -0.01; W 0.00 -0.01 -3.10; W 0.03 0.02 3.14; W 0.03 3.14 0.02; W 3.15 0.02 0.02"}, "the highest saddle, in r²SCAN": {"on a hop in which": "an atom of W moves 2.65 Å", "that atom's nearest atoms' distances, Å": {"W": [2.61, 2.61, 2.72, 2.74, 2.74, 3.14, 3.27, 3.28], "Be": [2.67]}, "guest's nearest atoms' distances, Å": {"W": [2.67, 2.69, 2.69, 2.71, 2.71, 2.73, 2.79, 2.79, 3.08, 3.09, 3.1, 3.12, 3.12]}, "guest's Bader charge, e": 1.12, "guest's Bader volume, Å³": 4.6, "guest's moment, μB": 0.0, "relaxation volume, Å³": -9.5, "atoms around the guest (x y z from it, Å)": "W -0.61 -0.61 -2.52; W 1.52 1.51 -1.63; W 1.56 1.56 1.54; W -1.60 1.56 1.53; W 1.56 -1.60 1.53; W -1.60 -1.60 1.52; W -1.62 1.61 -1.60; W 1.61 -1.62 -1.59; W -0.02 -0.02 3.08; W -3.09 -0.05 -0.10; W -0.04 -3.10 -0.09; W 3.12 -0.01 -0.04; W -0.01 3.12 -0.04"}, "path": {"about": "Energies here are r²SCAN's with the quicker settings, over form A, which is the lowest with the final ones. These hops can be repeated without end, and each round advances the guest by 1.58 Å along [0 1 0] on average.", "forms": {"A": {"energy, eV": 0.0, "form": "The guest is on a site of W, 0.03 Å from its centre. Empty site: W (2.7 Å from the guest)."}, "B": {"energy, eV": 0.37, "form": "The guest is on a site of W, 0.03 Å from its centre. Empty site: W (3.2 Å from the guest)."}}, "hops": [{"from": "A", "to": "B", "in which": "an atom of W moves 2.65 Å", "top, eV": 1.83}, {"from": "B", "to": "A", "in which": "an atom of W moves 2.65 Å", "top, eV": 1.83}, {"from": "A", "to": "A", "in which": "the guest moves 2.69 Å", "top, eV": 0.32}]}, "run_times": ["r²SCAN relaxation of the perfect supercell, in our DFT code (108 atoms): 88 s on 16 vCPUs (AMD EPYC).", "r²SCAN single points at the full cutoff, on the fine mesh with a search for lower electronic states, and on the coarse mesh, in our DFT code, 2 runs (107 to 108 atoms): 677 to 700 s each on 16 vCPUs (AMD EPYC).", "single points in PBEsol, RPBE, optB86b-vdW, in our DFT code, 2 runs (107 to 108 atoms): 167 to 211 s each on 8 vCPUs (AMD EPYC).", "relaxations of a reference crystal or molecule in each functional, in our DFT code, 4 runs (1 to 2 atoms): 4 to 12 s each on 8 vCPUs (AMD EPYC).", "a search for forms and paths with the learned potential PET-OMat-S 1.0, which only proposes structures (107 atoms): 203 s on 8 vCPUs (AMD EPYC).", "a stretch of the search for the lowest path, which is many r²SCAN relaxations and elastic bands, in our DFT code (107 atoms): 83 s on one H100.", "r²SCAN single points at the full cutoff, on the fine mesh with a search for lower electronic states, and on the coarse mesh, in our DFT code, 4 runs (107 to 108 atoms): 45 to 51 s each on one H100.", "single points in PBEsol, RPBE, optB86b-vdW, in our DFT code, 2 runs (107 to 108 atoms): 12 to 22 s each on one H100.", "a search for single sites' forms with the learned potential PET-OMat-S 1.0, which only proposes structures, 2 runs (107 to 108 atoms): 51 to 94 s each on 4 vCPUs (AMD EPYC).", "r²SCAN relaxations of one site, in our DFT code, 2 runs (107 to 108 atoms): 166 to 191 s each on 8 vCPUs (AMD EPYC, AMD EPYC 9755)."]}